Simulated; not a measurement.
{"film": "amorphous InGaZnO₄ (cooled at 3 K/ps)", "defect": "an oxygen vacancy", "method": "Plane-wave PAW DFT in VASP 6.6.1, with the potentials In_d, Ga_d_GW, Zn, O and H, at 450 eV, in a periodic amorphous cell of about 72 metal atoms, made self-consistent at the one k-point (¼, ¼, ¼). Each run begins with a rough one in PBEsol, which in a charged cell gives a BRMIX warning, as it starts from neutral atoms. Every run is a single point at a structure that r²SCAN relaxed in our DFT code, in a cell that a learned potential had quenched. A defect's structure is a minimum from a search about one site. It needn't be the lowest there, nor its charge the stable one. The cell has one defect for about 100 O, and a uniform background cancels any charge. Its O are matched to the perfect film's by the least movement, which also names any vacant site, and a distance from the defect is from the nearest of that site and its H. The O K edge is the absorption of X-rays by one O's 1s electron, in the dipole approximation, as the mean of three polarisations. The cell is made self-consistent, without spin, with a whole 1s electron or half of one taken from that O and from the cell, in the meta-GGA r²SCAN or LAK. With that density held, the empty levels are found at four special k-points. A line's energy is its level, plus the cost in total energy of the whole hole in the same functional, plus one constant for each method, which puts crystalline ZnO's highest peak at 537.6 eV, the median of seven published spectra, which span 1.1 eV. Lines are Gaussians, 1 eV wide at half height, and there are no vibrations or excitations of a second electron. Everything is for 528 to 548 eV. The edge is where the cross-section first reaches 0.25 Mb, the mean energy is weighted by it, and a peak is a maximum that stands out by 3% of the highest. An initial-state shift is the depth of r²SCAN's 1s level with no hole, less the mean in the perfect cell. For that, the levels of the half of the atoms that lie furthest from the defect are aligned with the perfect cell's. The O is the hydroxyl's, or at a vacancy the one within 4 Å whose level the vacancy changes most, up or down. It's compared with the O at the same site of the perfect film. A film's spectrum would be the mean over all its O. The initial-state shifts aren't corrected for the charged defect's periodic images or background. In, Ga and Zn count as bonded to O within 2.65, 2.35 and 2.5 Å, and to H within 2.45, 2.2 and 2.25, and H to O within 1.3.", "film's_making": "The film is modelled by 8 cubic, periodic and stoichiometric cells of 168 atoms, with no surface and no hydrogen of their own. A learned potential cooled each from a melt, at 3 K/ps from 1,900 to 700 K, at no pressure. r²SCAN relaxed the cells to zero pressure, though a cube keeps a shear stress of about 1 GPa, and aged them: it put a vacancy (neutral, and +2) or a proton at each O, or a hydride beside each metal atom, relaxed, undid that and relaxed again, and kept any form that was over 0.04 eV lower with no O–O or metal–metal bond. A wider search can still find lower ones. A sputtered or ALD film isn't made so, and its structure may differ.", "known_errors": "At three sites in r²SCAN with a whole hole, a 3×3×3 mesh in place of the four k-points changed the cross-section by 1% on average, and moved the edge and peaks by at most 0.1 eV, though a faint peak can come or go. No larger cell was tried, and no second code has repeated a spectrum.", "lab_check": "Six measured peaks of crystalline β-Ga₂O₃, In₂O₃ and Mg(OH)₂ were compared with our nearest ones. On the scale that we had fixed beforehand, from the highest peaks of ZnO and MgO, r²SCAN's with a whole hole were 1.0 eV off on average, or 30% of the peaks' spacing, which misses our bar of 15%. That matched different peaks of MgO, so after seeing the spectra we set the scale here on ZnO alone. On it the miss is 0.5 eV (15%) with a whole hole in either functional, which is no fresh test. Half a hole does as well on the oxides, but gives no separate first peak in the hydroxide. The heights weren't checked, and we found no measured spectrum of a film like these or of a defect.", "series": "O K edges: oxygen vacancies in amorphous InGaZnO₄ (cooled at 3 K/ps)", "cell": {"name": "cell 6, site 148", "atoms_with_no_defect": "In24 Ga24 Zn24 O96", "side_Å": 12.9, "film's_density_g/cm³": 5.88}, "charge": "+2", "metals_about_the_vacant_site_in_the_perfect_film": "InGaZn", "atoms_within_4_Å_of_the_defect_or_described_below,_by_their_numbers_in_this_cell,_xyz_in_Å": "the vacant site: 0.00 0.00 0.00; In 13: 1.32 -1.44 0.85; O 127: 0.70 0.30 2.10; Ga 47: -1.18 -0.06 -2.09; O 115: -0.64 -2.37 0.51; Zn 56: -0.42 1.78 1.93; O 113: 0.30 -0.71 -2.84; O 147: -0.50 3.03 0.49; O 155: -1.41 1.69 -2.21; O 112: 1.98 -2.11 -1.18; O 153: 2.25 2.33 -0.29; O 103: -2.66 -0.99 -1.77; O 140: 3.35 -0.34 1.17; Ga 25: -0.89 3.21 -1.33; O 108: 0.52 -2.11 2.94; Ga 38: -1.19 -2.62 2.27; Ga 34: 3.55 1.03 -0.14; O 117: -2.19 1.48 2.62; Ga 27: 0.53 -0.46 3.81", "about_this_form": ["The film doesn't go back once this defect is undone, so its changes include a lasting rearrangement."], "O": "atom 155", "is": "the most changed O within 4 Å", "neighbours_(and_how_many_O_each_metal_has)": "Ga at 1.77 Å (3 O), Ga at 1.83 Å (4 O), Zn at 2.08 Å (5 O)", "from_the_defect_Å": 3.12, "in_the_perfect_film": "Ga at 1.81 Å (4 O), Ga at 1.82 Å (4 O), Zn at 2.01 Å (5 O)", "moved_from_there_Å": 0.32, "initial-state_shift_in_r²SCAN_eV": 0.99, "of_which_the_change_from_the_perfect_film_eV": 0.89, "absorption_in_the_perfect_film": {"cross-section_in_Mb_at_every_0.5_eV_from_528_eV": {"r²SCAN, whole hole": "0.00 0.00 0.00 0.00 0.00 0.00 0.01 0.05 0.12 0.24 0.34 0.45 0.59 0.80 1.10 1.23 1.12 1.02 1.04 0.96 0.80 0.70 0.60 0.54 0.56 0.56 0.50 0.49 0.47 0.42 0.45 0.51 0.46 0.38 0.36 0.38 0.38 0.38 0.37 0.35 0.35", "r²SCAN, half a hole": "0.00 0.00 0.00 0.00 0.00 0.01 0.03 0.07 0.14 0.22 0.30 0.37 0.45 0.64 0.86 1.01 1.06 1.15 1.22 1.16 1.10 0.97 0.82 0.78 0.79 0.71 0.64 0.63 0.56 0.53 0.61 0.63 0.54 0.48 0.48 0.47 0.47 0.45 0.44 0.44 0.41", "LAK, whole hole": "0.00 0.00 0.00 0.00 0.00 0.00 0.02 0.06 0.14 0.25 0.35 0.45 0.59 0.82 1.10 1.20 1.09 1.01 1.01 0.90 0.75 0.66 0.56 0.51 0.53 0.53 0.49 0.49 0.46 0.40 0.44 0.50 0.45 0.37 0.36 0.37 0.37 0.38 0.36 0.34 0.34"}, "peaks_in_eV_(and_Mb)": {"r²SCAN, whole hole": "535.4 (1.23), 543.5 (0.51)", "r²SCAN, half a hole": "536.9 (1.22), 543.3 (0.64)", "LAK, whole hole": "535.4 (1.20), 543.5 (0.50)"}, "edge_eV": {"r²SCAN, whole hole": 532.56, "r²SCAN, half a hole": 532.7, "LAK, whole hole": 532.52}, "mean_energy_eV": {"r²SCAN, whole hole": 538.99, "r²SCAN, half a hole": 539.47, "LAK, whole hole": 538.95}}, "absorption_with_the_defect": {"cross-section_in_Mb_at_every_0.5_eV_from_528_eV": {"r²SCAN, whole hole": "0.00 0.00 0.00 0.00 0.00 0.01 0.12 0.34 0.32 0.27 0.38 0.51 0.61 0.75 0.83 0.90 1.03 0.99 0.89 0.86 0.91 0.77 0.61 0.58 0.54 0.50 0.51 0.47 0.40 0.40 0.44 0.44 0.43 0.39 0.36 0.40 0.40 0.36 0.33 0.33 0.34", "r²SCAN, half a hole": "0.00 0.00 0.00 0.00 0.00 0.02 0.11 0.27 0.35 0.37 0.41 0.46 0.57 0.65 0.68 0.84 0.99 1.03 1.01 1.05 1.11 0.97 0.87 0.81 0.73 0.71 0.66 0.55 0.50 0.54 0.57 0.57 0.51 0.45 0.47 0.50 0.45 0.40 0.39 0.39 0.41", "LAK, whole hole": "0.00 0.00 0.00 0.00 0.00 0.05 0.25 0.37 0.23 0.25 0.39 0.51 0.62 0.76 0.82 0.90 1.04 0.94 0.82 0.84 0.88 0.71 0.56 0.53 0.51 0.49 0.50 0.46 0.40 0.40 0.42 0.43 0.43 0.38 0.36 0.39 0.39 0.35 0.32 0.31 0.33"}, "peaks_in_eV_(and_Mb)": {"r²SCAN, whole hole": "531.7 (0.37), 536.1 (1.04), 537.9 (0.91), 543.4 (0.44), 545.8 (0.41)", "r²SCAN, half a hole": "537.9 (1.11), 543.2 (0.57), 545.4 (0.50)", "LAK, whole hole": "531.4 (0.38), 536.0 (1.04), 537.9 (0.88), 543.7 (0.43), 545.8 (0.40)"}, "edge_eV": {"r²SCAN, whole hole": 531.27, "r²SCAN, half a hole": 531.44, "LAK, whole hole": 531.0}, "mean_energy_eV": {"r²SCAN, whole hole": 538.79, "r²SCAN, half a hole": 539.18, "LAK, whole hole": 538.71}}, "change_from_the_perfect_film_eV": {"edge": {"r²SCAN, whole hole": -1.29, "r²SCAN, half a hole": -1.27, "LAK, whole hole": -1.52}, "mean energy": {"r²SCAN, whole hole": -0.2, "r²SCAN, half a hole": -0.29, "LAK, whole hole": -0.23}}, "run_times": ["r²SCAN ground state, with core levels and field gradients, in VASP, 2 runs (167 to 168 atoms): 654 to 799 s each on 16 vCPUs (AMD EPYC, Intel Xeon).", "r²SCAN single point with a core hole, and its absorption at that density, in VASP, 2 runs (167 to 168 atoms): 1,834 to 4,859 s each on 16 vCPUs (AMD EPYC, Intel Xeon).", "r²SCAN single point with half a core hole, and its absorption at that density, in VASP, 2 runs (167 to 168 atoms): 2,733 to 2,968 s each on 16 vCPUs (AMD EPYC).", "LAK single point with a core hole, and its absorption at that density, in VASP, 2 runs (167 to 168 atoms): 2,315 to 2,443 s each on 16 vCPUs (AMD EPYC, Intel Xeon).", "LAK ground state, with core levels and field gradients, in VASP, 2 runs (167 to 168 atoms): 856 to 1,612 s each on 16 vCPUs (AMD EPYC)."]}